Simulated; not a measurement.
{"formula": "PbSe", "space_group": "Fm-3m", "property": "the electronic and static permittivities, Born charges and optical vibrations at Γ", "method": {"name": "the dielectric response, starting from the crystal as relaxed in r²SCANh", "program": "our DFT code", "run_in": "r²SCANh", "by_quantity": ["birefringence: r²SCANh, of the electrons alone, at long wavelengths; in size", "refractive index: r²SCANh, of the electrons alone, at long wavelengths"], "in_general": "Perturbation theory gives the electronic permittivity and, except in most magnets, the Born charges. Where it can't take the ground state's functional, another stands in. Harmonic vibrations give the ions' part. Against measurements, r²SCAN's electronic permittivity was typically 5% off (HSE06's 2%), at worst 31% high or 66% low, and the top frequency 3%. Across 120 crystals, r²SCAN's static permittivity was typically 4% off below 20, and 21% above. Our DFT code gives the electrons' response and force constants. A repeat uses VASP. Our own scripts take slopes where runs give only forces or Berry phases, impose symmetry and sum rules, find the modes, and apply Gonze and Lee's formulas.", "caveats": ["Our DFT code calculated the response to a field and the vibrations at Γ by perturbation theory in r²SCANh, for the relaxed crystal. The field's k-mesh was a little too coarse. So the response is corrected by two thirds of the change that r²SCAN shows from that mesh to a converged one, since HSE06's electronic permittivity changed by about that share in our tests."]}, "caution": "Some of these results are doubtful; see the notes after them.", "structure": {"cell": {"a": 6.167}, "sites": [["Pb", "4a", 0, 0, 0], ["Se", "4b", 0.5, 0.5, 0.5]], "relaxed_in": "r²SCANh", "starting_structure": "a measured one from the Crystallography Open Database"}, "values": {"electronic_permittivity": 15.79, "static_permittivity": null, "refractive_index": 3.974, "birefringence": 0, "lowest_optical_vibration_at_Γ_in_cm⁻¹": 22, "highest_vibration_at_Γ_without_the_longitudinal_shift_in_cm⁻¹": 22, "highest_vibration_at_Γ_with_the_longitudinal_shift_in_cm⁻¹": 150}, "notes_on_the_results": {"notes": ["Our DFT code calculated the response to a field and the vibrations at Γ by perturbation theory in r²SCANh, for the relaxed crystal. The field's k-mesh was a little too coarse. So the response is corrected by two thirds of the change that r²SCAN shows from that mesh to a converged one, since HSE06's electronic permittivity changed by about that share in our tests. Uncorrected, its mean is 15.52.", "Electronic permittivity ε∞, with the ions held: 15.79. Well below the gap and above the vibrations, the mean gives a refractive index of 3.974.", "Born charges in e, as means over directions: Pb +4.86, Se −4.86.", "The static permittivity is too unsure to count as a result. It rests on a polar vibration so soft, at 22 cm⁻¹, that a small error in the forces would change it by more than a fifth. As calculated, the static permittivity would be 744.", "Optical vibrations at Γ, without the longitudinal shift, in cm⁻¹: 22* (×3). Those marked * are infrared-active. With the field that a long polar wave brings, the highest frequency in any direction is 150 cm⁻¹."], "on_the_method": {"caveats": ["The static permittivity is too unsure to count as a result. It rests on a polar vibration so soft, at 22 cm⁻¹, that a small error in the forces would change it by more than a fifth."]}}, "run_times": {"this_calculation": ["Our DFT code, r²SCANh DFPT Γ-point phonons with their ground state (2 atoms, 9×9×9 k-mesh): 38 s on 32 vCPUs (AMD EPYC).", "Our DFT code, r²SCANh single point (2 atoms, 5×5×5 k-mesh): 5 s on 16 vCPUs (Intel Xeon).", "Our DFT code, r²SCANh DFPT permittivity and Born charges with their ground state, 2 runs (2 atoms): 29 s (5×5×5 k-mesh) and 38 s (8×8×8 k-mesh) on 16 vCPUs (Intel Xeon).", "Our DFT code, r²SCAN DFPT permittivity and Born charges with their ground state, 2 runs (2 atoms): 9 s (8×8×8 k-mesh) and 57 s (9×9×9 k-mesh, 12×12×12 k-mesh for the field's response in a reduced basis, 16×16×16 k-mesh for the sum of the electric susceptibility) on 4 vCPUs (Intel Xeon).", "Together these used 44 vCPU-minutes."]}}